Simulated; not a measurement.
{"formula": "KDy2Cl7", "space_group": "P2_1/c", "property": "band gap under pressure", "method": {"name": "r²SCAN+rVV10, from cells of slightly less and more volume with the shape and atoms relaxed, at 0 K", "program": "our DFT code", "known_error": "In our tests of r²SCAN on nine mostly stiff crystals without moments, the gap's dE/d ln V was on average 1.0 eV from the measured one and its dE/dP 7 meV per GPa, though a soft crystal's error per GPa can be many times that; none of those tests used our PAW files with 4f in the core."}, "notes": ["With 4f held in the core, the band edges are those of the other electrons, and the real crystal may have a 4f level between them.", "The remaining notes are on the crystal's structure and ground state.", "Dy is calculated as trivalent, with its 4f electrons held in the core, so their moment and levels are left out. Its PAW file is pslibrary's, regenerated with an added f projector that was set by agreement with VASP.", "The gap in r²SCAN+rVV10 is usually too narrow, but the 4f levels that are left out, above all Pr's and Tb's, can really lie inside a wide gap, and make the real one narrower still."], "caution": "Some of these results are doubtful; see the notes after them.", "structure": {"cell": {"a": 6.82, "b": 12.525, "c": 12.459, "beta": 90.4}, "sites": [["K", "4e", 0.3018, 0.2089, 0.4591], ["Dy", "4e", 0.2097, 0.6614, 0.7532], ["Dy", "4e", 0.2872, 0.5363, 0.2626], ["Cl", "4e", 0.0153, 0.6713, 0.3349], ["Cl", "4e", 0.0627, 0.067, 0.6217], ["Cl", "4e", 0.0605, 0.0918, 0.8852], ["Cl", "4e", 0.2357, 0.6844, 0.0994], ["Cl", "4e", 0.4222, 0.5223, 0.8716], ["Cl", "4e", 0.4556, 0.5707, 0.6132], ["Cl", "4e", 0.5072, 0.7085, 0.3197]], "relaxed_in": "r²SCAN+rVV10", "starting_structure": "a measured one from the Crystallography Open Database"}, "values": {"gap_slope_with_pressure_meV_per_GPa": -55.7, "gap_slope_with_log_volume_eV": 0.91, "least_direct_gap_slope_with_log_volume_eV": 0.91, "hydrostatic_bulk_modulus_GPa": 16.4}, "ground_state": {"method": "r²SCAN+rVV10", "program": "our DFT code", "energy_above_hull_meV_per_atom": 0, "band_gap_eV": 4.95, "magnetic_order_without_4f_moments": "none"}, "notes_on_the_results": {"notes": ["With 2% less and more volume (steps of 0.02 in ln V), and the shape and atoms relaxed, the pressure changes by +0.34 and −0.32 GPa, which is a bulk modulus of 16.4 GPa. Each 1% of volume changes a by 0.20%, b by 0.01% and c by 0.79%, and the angles too.", "The r²SCAN+rVV10 gap changes by −18 meV when squeezed and by +18 meV when stretched, so dE/d ln V is 0.91 eV and dE/dP is −55.7 meV per GPa.", "The gap stays direct, so the least direct gap has nearly the same slope.", "A slope of under 1 eV in the volume is within the method's error, so even its sign is unsure.", "The remaining notes are on the crystal's structure and ground state.", "The crystal's relaxation moved far from the starting structure."]}, "run_times": {"this_property": ["Our DFT code, r²SCAN+rVV10 relaxation in a fixed cell, 9 runs (40 atoms, 45 k-points): from 40 s (3 steps) to 2.6 min (6 steps) on 16 vCPUs, summing to 13 min.", "Our DFT code, r²SCAN+rVV10 single point with band energies, 3 runs (40 atoms, bands at 27 k-points): from 33 s (12 k-points) to 37 s (8 k-points) on 16 vCPUs (Intel Xeon), summing to 1.8 min.", "Together these used 3.9 vCPU-hours."]}}